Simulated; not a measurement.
{"formula": "Ba2In2O5", "space_group": "Ima2", "property": "thermal expansion", "method": {"name": "the quasi-harmonic approximation to first order (Grüneisen's relation), by finite displacements in r²SCAN", "program": "The DFT code for the forces and stresses, with our own scripts for the phonons and their sums", "known_error": "In our test of r²SCAN on 31 insulators without moments, mostly simple and all bonded in three dimensions, the mean coefficient near 300 K was typically 9% from the measured one, and nine in ten were within 20%, while the seven whose axes were compared, all uniaxial, were typically 1 × 10⁻⁶/K off along an axis and 4 at worst, which a crystal that expands more may exceed."}, "notes": ["The phonons are frozen waves at 4 special wavevectors, in supercells of up to 36 atoms, with the crystal pulled and pushed by up to 0.8%.", "The modes and the stiffness are kept as at 0 K, so above 300 K a real crystal's coefficient usually rises further than these do.", "The full quasi-harmonic approximation, which lets the crystal soften as it swells, tends to overshoot in insulators. Here the full approximation takes each frequency as a straight line in the strain. In our test on seven cubic crystals, a fifth to a third of its rise over the first-order value came from that simplification.", "The listed modes are at the volume of 0 K, and their Grüneisen parameters are for pressure from all sides. A single mode's is less sure than a group's, above all at a low frequency.", "Left out are defects, melting and other changes of phase, and any anharmonicity beyond the modes' shift with strain.", "A mean coefficient is over the directions, and at one temperature unless a range is named. The bulk moduli are Reuss's bound. Those at 0 and 300 K are the static lattice's at those temperatures' volumes, so they have only the softening that comes from swelling. The modes are grouped by frequency, and their Grüneisen parameters are weighted by heat capacity. Those, the thermal pressures and any compliances are at the volume of 0 K with zero-point motion, and the mean coefficient is the thermal pressure over three times the modulus there.", "Wavevectors q are in the reciprocal axes of the conventional cell. After ≡ comes the shortest equivalent one.", "The remaining notes are on the crystal's structure and ground state.", "The gap of an oxide of Zn, Cd, In or tetravalent Sn in r²SCAN is often half the real one."], "caution": "Some of these results are doubtful; see the notes after them.", "structure": {"cell": {"a": 16.709, "b": 6.135, "c": 5.983}, "sites": [["Ba", "8c", 0.1089, 0.0153, 0], ["In", "4a", 0, 0, 0.4952], ["In", "4b", 0.25, 0.5633, 0.0263], ["O", "4b", 0.25, 0.6332, 0.3687], ["O", "8c", 0.0081, 0.7459, 0.2488], ["O", "8c", 0.1371, 0.0537, 0.4742]], "relaxed_in": "r²SCAN", "starting_structure": "a calculated one from the Materials Project"}, "values": {"mean_linear_expansion_at_300_K_1e-6_per_K": 9.8, "expansion_by_axis_at_300_K_1e-6_per_K": {"a": 16.5, "b": 2.8, "c": 10.1}, "thermal_pressure_by_axis_at_300_K_MPa_per_K": {"a": 3.5, "b": 2.5, "c": 3.0}, "compliances_at_0_K_per_TPa": {"S11": 11.4, "S22": 10.2, "S33": 8.24, "S12": -5.39, "S13": -3.44, "S23": -1.13}, "mean_linear_expansion_by_temperature_1e-6_per_K": {"100 K": 5.6, "200 K": 8.5, "300 K": 9.8, "400 K": 10.4, "500 K": 10.8, "700 K": 11.1, "1000 K": 11.3, "1300 K": null}, "mean_linear_expansion_from_300_to_1000_K_1e-6_per_K": 10.9, "fully_quasi_harmonic_expansion_at_300_K_1e-6_per_K": 10.3, "mean_gruneisen_parameter_at_300_K": 1.42, "mean_frequency_by_third_of_the_modes_cm-1": {"lowest": 95, "middle": 208, "highest": 454}, "gruneisen_parameter_by_third_of_the_modes": {"lowest": 1.4, "middle": 1.4, "highest": 1.4}, "part_of_mean_expansion_by_third_of_the_modes_1e-6_per_K": {"lowest": 3.7, "middle": 3.5, "highest": 2.6}, "thermal_pressure_at_300_K_MPa_per_K": 3.0, "zero_point_swelling_percent_of_volume": 0.63, "volume_at_300_K_Å3_per_atom": 17.24, "density_at_300_K_g_per_cm3": 6.25, "static_bulk_modulus_GPa": 103, "bulk_modulus_at_0_K_GPa": 100, "bulk_modulus_at_300_K_GPa": 98, "heat_capacity_at_constant_pressure_at_300_K_J_per_K_mol_atoms": 21.7, "specific_heat_at_300_K_J_per_g_K": 0.335, "calculated_wavevectors": [{"at": "q = (0, 0, 1) ≡ (1, 0, 0)", "percent_of_zone": 25.0, "modes_as_cm-1_and_gruneisen_parameter": [[40, 0.9], [44, -0.1], [63, 0.7], [63, 0.3], [79, 1.8], [87, 2.7], [88, 2.4], [89, 1.6], [95, 2.9], [98, 1.8], [100, 2.3], [106, 1.3], [112, 2.1], [115, 0.8], [119, 2.1], [128, 2.4], [129, 1.1], [138, 1.4], [150, 1.8], [153, 2.5], [153, 1.5], [166, 0.9], [167, 1.2], [173, 2.26], [183, 0.95], [185, 0.95], [207, 0.81], [216, 1.47], [224, 1.62], [230, 1.08], [232, 1.22], [242, 1.07], [247, 1.49], [257, 0.64], [259, 1.67], [268, 0.87], [275, 0.7], [277, 0.89], [312, 1.59], [319, 0.91], [341, 0.8], [344, 4.48], [372, 1.36], [395, 0.99], [396, 0.83], [484, 1.73], [523, 2.49], [531, 2.25], [540, 0.85], [547, 1.77], [584, 1.31], [616, 1.32], [617, 1.01], [634, 1.56]]}, {"at": "q = (1/2, 1/2, 0)", "percent_of_zone": 25.0, "modes_as_cm-1_and_gruneisen_parameter": [[46, -0.1], [54, 0.4], [60, 0.7], [67, 0.7], [68, 2.4], [78, 2.0], [85, 2.4], [86, 0.5], [87, 3.1], [92, 2.4], [102, 1.6], [102, 1.1], [109, 0.6], [117, 1.7], [127, 1.4], [135, 1.8], [138, 1.9], [141, 1.8], [150, 2.1], [153, 2.5], [157, 1.9], [168, 1.6], [170, 1.55], [184, 1.36], [188, 1.32], [192, 0.96], [208, 1.51], [210, 1.2], [216, 1.0], [221, 1.14], [232, 1.16], [233, 1.05], [241, 1.5], [254, 0.79], [254, 0.71], [265, 1.15], [283, 1.39], [296, 1.41], [318, 1.12], [321, 0.96], [338, 1.22], [375, 1.09], [379, 0.87], [403, 0.96], [458, 2.88], [459, 2.89], [503, 1.75], [531, 1.64], [535, 1.81], [540, 0.86], [574, 1.35], [625, 1.69], [625, 1.68], [629, 0.88]]}, {"at": "q = (1/2, 0, 1/2)", "percent_of_zone": 25.0, "modes_as_cm-1_and_gruneisen_parameter": [[54, 2.0], [54, 2.0], [68, 1.3], [68, 1.3], [78, 1.1], [78, 1.1], [88, 0.7], [88, 0.7], [92, 1.9], [92, 1.9], [105, 1.2], [105, 1.2], [109, 2.0], [109, 2.0], [129, 1.4], [129, 1.4], [143, 1.8], [143, 1.8], [159, 2.1], [159, 2.1], [171, 1.98], [171, 1.98], [175, 1.73], [175, 1.73], [190, 1.19], [190, 1.19], [213, 1.15], [213, 1.15], [225, 1.17], [225, 1.17], [235, 1.55], [235, 1.55], [251, 1.07], [251, 1.07], [268, 0.86], [268, 0.86], [285, 1.3], [285, 1.3], [320, 0.95], [320, 0.95], [356, 0.97], [356, 0.97], [384, 0.99], [384, 0.99], [469, 2.77], [469, 2.77], [502, 1.69], [502, 1.69], [534, 1.65], [534, 1.65], [613, 1.01], [613, 1.01], [624, 1.59], [624, 1.59]]}, {"at": "q = (0, 1/2, 1/2)", "percent_of_zone": 25.0, "modes_as_cm-1_and_gruneisen_parameter": [[54, 2.2], [57, 2.1], [72, 0.0], [73, 1.6], [78, 1.2], [80, 1.8], [83, 1.2], [85, 0.4], [88, 1.6], [88, 0.6], [96, 1.0], [100, 0.1], [102, 1.2], [113, 1.3], [128, 1.2], [133, 1.1], [137, 0.8], [138, 1.7], [147, 1.7], [148, 2.0], [158, 1.9], [162, 1.7], [174, 2.06], [191, 0.78], [199, 1.58], [210, 1.59], [210, 1.23], [218, 1.82], [218, 1.76], [223, 1.5], [228, 1.19], [237, 0.85], [264, 1.37], [270, 1.38], [272, 1.17], [275, 1.01], [279, 1.46], [295, 1.33], [317, 1.05], [325, 0.89], [353, 1.23], [372, 0.74], [381, 1.13], [392, 0.84], [485, 1.79], [495, 2.11], [512, 1.47], [529, 2.4], [532, 2.31], [549, 1.64], [584, 1.49], [607, 1.6], [615, 0.94], [618, 1.07]]}]}, "measured": ["Measured: volume 16.97 Å³/atom (diffraction)."], "ground_state": {"method": "r²SCAN", "program": "dft", "energy_above_hull_meV_per_atom": 1, "magnetic_order": "none"}, "notes_on_the_results": {"notes": ["As a check, a set that samples the zone more coarsely (one special wavevector, in a supercell of 36 atoms) gives a mean coefficient of 10.2 × 10⁻⁶/K and a mean Grüneisen parameter of 1.47, both at 300 K. Along an axis the two sets' coefficients differ by up to 0.7 × 10⁻⁶/K. Both sets were chosen by the learned potentials PET-OMAD and PET-MAD, which give 11.4 and 9.6 × 10⁻⁶/K for the mean coefficient at 300 K, on structures that the potentials relaxed and DFT didn't.", "By 1300 K its length along an axis has changed by over 1.7%, beyond which this first-order theory isn't trusted. At face value, and if the crystal stays solid, its mean coefficient is 11.3 × 10⁻⁶/K at 1300 K, which isn't counted as a result.", "In the coarser set of wavevectors, the Grüneisen parameters of the groups of modes differ by up to 0.16, and their mean frequencies by up to 1%.", "Modes with a negative Grüneisen parameter cancel under 1% of what the rest adds to the mean coefficient. In the coarser set that share is 0%.", "In DFT the crystal has no imaginary mode at the wavevectors that were calculated for these numbers, near the volume that zero-point motion gives it. It is stable throughout the zone in the learned potentials PET-OMAD, PET-MAD and PET-OMat, on structures that the potentials relaxed and DFT didn't.", "A separate calculation of its harmonic spectrum, by frozen waves, found no imaginary mode at its own wavevectors.", "The remaining notes are on the crystal's structure and ground state.", "Learned potentials relaxed some other structures of this formula and put them higher, and DFT didn't calculate them, so one may still be lower."]}, "run_times": {"this_property": ["The learned potential PET-OMAD, relaxation, and quasi-harmonic phonons in supercells (18-atom unit cell): 2.6 min on 4 vCPUs (AMD EPYC).", "The learned potential PET-MAD, relaxation, and quasi-harmonic phonons in supercells (18-atom unit cell): 5.9 min on 4 vCPUs (AMD EPYC).", "The learned potential PET-OMat, relaxation, and quasi-harmonic phonons in supercells (18-atom unit cell): 3.6 min on 4 vCPUs (AMD EPYC).", "r²SCAN single point (18 atoms, 72 k-points): 33 s on 4 vCPUs (AMD EPYC).", "r²SCAN single point, 41 runs (18 atoms, 72 k-points): 14 to 40 s each on 4 vCPUs, summing to 17 min.", "r²SCAN single point, 600 runs (36 atoms): from 12 s (36 k-points) to 1.8 min (48 k-points) on 16 vCPUs, summing to 5.7 h.", "Together these used 92 vCPU-hours."]}}